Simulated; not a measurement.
{"formula": "AlN", "space_group": "P4_2/mnm", "property": "effective masses", "method": {"name": "r²SCAN without spin–orbit coupling or phonons, as the bare bands' conductivity masses, averaged over each edge's carriers at 300 K", "program": "The DFT code and BoltzTraP2 26.3.1", "known_error": "In our tests against HSE06 with spin–orbit coupling, r²SCAN's mean masses were 8% off for the electrons of 12 semiconductors and 13% off for the holes of nine, which were mostly too light."}, "notes": ["A carrier's mass is the harmonic mean over directions.", "The distance to the next band is the least at one k-point, among the states within 0.1 eV of the edge.", "The remaining notes are on the crystal's structure and ground state.", "The gap in r²SCAN is typically 20 to 30% too narrow, by our tests."], "caution": "The crystal's structure or ground state is in some doubt; see the notes after the results.", "structure": {"cell": {"a": 5.286, "c": 3.1}, "sites": [["Al", "4f", 0.1768, 0.1768, 0], ["N", "4g", 0.1848, 0.8152, 0]], "relaxed_in": "r²SCAN", "starting_structure": "a calculated one from the Open Quantum Materials Database"}, "values": {"electron_mass_mₑ": 0.36, "electron_masses_by_direction_mₑ": {"in the ab plane": 0.35, "along c": 0.37}, "electron_density_of_states_mass_mₑ": 0.35, "effective_density_of_conduction_states_at_300_K_per_cm3": 5.2e+18, "conduction_bottom_at": "Γ", "distance_to_the_next_conduction_band_eV": 2.25, "hole_mass_mₑ": 1.5, "hole_masses_by_direction_mₑ": {"in the ab plane": 1.2, "along c": 3.0}, "hole_density_of_states_mass_mₑ": 3.3, "effective_density_of_valence_states_at_300_K_per_cm3": 1.5e+20, "valence_top_at": "Γ", "distance_to_the_next_valence_band_eV": 0.06}, "ground_state": {"method": "r²SCAN", "program": "dft", "energy_above_hull_meV_per_atom": 33, "magnetic_order": "none"}, "notes_on_the_results": {"notes": ["The remaining notes are on the crystal's structure and ground state.", "The crystal lies 33 meV per atom above another structure of this formula, a measured one (COD 9008860) in space group P6_3mc."]}, "run_times": {"this_property": ["r²SCAN single point with band energies, 7 runs (8 atoms, 90 k-points): from 5 s (bands at 1 k-point) to 8 s (bands at 320 k-points) on 4 vCPUs (AMD EPYC), summing to 48 s.", "BoltzTraP2, band interpolation and Boltzmann transport (8 atoms, 4 bands, 635 irreducible k-points): 29 s on 4 vCPUs (Intel Xeon).", "Together these used 5.1 vCPU-minutes."]}}